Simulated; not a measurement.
{"formula": "CaMnF6", "space_group": "R-3", "property": "band gap and magnetic moments under pressure", "method": {"name": "r²SCAN+U (U = 1.7 eV on Mn), from cells of slightly less and more volume with the shape and atoms relaxed, at 0 K", "program": "dft", "known_error": "In our tests of r²SCAN on nine mostly stiff crystals without moments, the gap's dE/d ln V was on average 1.0 eV from the measured one and its dE/dP 7 meV per GPa, though a soft crystal's error per GPa can be many times that, and those tests say nothing of a magnet's slopes."}, "notes": ["The remaining notes are on the crystal's structure and ground state.", "In our tests on five chlorides and bromides, the gap in r²SCAN with a U was up to 1.5 eV too narrow. We have tested no fluoride, whose gap may be several eV too narrow.", "r²SCAN+U can choose the wrong magnetic order, or give one to a crystal that really has none."], "caution": "Some of these results are doubtful; see the notes after them.", "structure": {"cell": {"a": 5.196, "c": 14.225}, "sites": [["Ca", "3a", 0, 0, 0], ["Mn", "3b", 0, 0, 0.5], ["F", "18f", 0.01, 0.2883, 0.5738]], "relaxed_in": "r²SCAN+U (U = 1.7 eV on Mn)", "starting_structure": "a calculated one from the Materials Project"}, "values": {"gap_slope_with_pressure_meV_per_GPa": -1.5, "gap_slope_with_log_volume_eV": 0.02, "least_direct_gap_slope_with_log_volume_eV": 0.02, "log_moment_slope_with_log_volume": 0.0, "hydrostatic_bulk_modulus_GPa": 13.1}, "ground_state": {"method": "r²SCAN+U", "program": "dft", "energy_above_hull_meV_per_atom": 0, "band_gap_eV": 3.89, "magnetic_order": "ferromagnetic", "kind_of_order_is_decided_in_this_method": false}, "notes_on_the_results": {"notes": ["With 2% less and more volume (steps of 0.02 in ln V), and the shape and atoms relaxed, in the same magnetic order, the pressure changes by +0.29 and −0.24 GPa, which is a bulk modulus of 13.1 GPa. Each 1% of volume changes a by 0.53% and c by −0.07%.", "The r²SCAN+U gap changes by −1 meV when squeezed and by 0 meV when stretched, so dE/d ln V is 0.02 eV and dE/dP is −1.5 meV per GPa.", "The gap stays direct, so the least direct gap has nearly the same slope.", "The integral of the spin density's size, which is 0.41 μB per atom, changes by 0.00% when squeezed and by 0.00% when stretched, so d ln m/d ln V is 0.00. The net moment doesn't change.", "A slope of under 1 eV in the volume is within the method's error, so even its sign is unsure.", "The remaining notes are on the crystal's structure and ground state.", "The magnetic order is undecided, since the lowest states are too close to rank with confidence.", "The gap depends on the order: in r²SCAN+U and on the same k-points, another state, with opposed spins and no net moment, has a gap that is 0.06 eV wider."]}, "run_times": {"this_property": ["r²SCAN+U relaxation in a fixed cell, 7 runs (8 atoms, 7×7×7 k-mesh, spin-polarised): from 9 s (2 steps) to 13 s (4 steps) on 16 vCPUs (AMD EPYC), summing to 76 s.", "r²SCAN+U single point with band energies, 3 runs (8 atoms, 7×7×7 k-mesh, bands at 53 k-points, spin-polarised): 8 s each on 16 vCPUs (AMD EPYC), summing to 24 s.", "Together these used 27 vCPU-minutes."]}}